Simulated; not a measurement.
{"formula": "WNi6Pt2", "space_group": "P-1", "property": "electric field gradients and quadrupole couplings", "method": {"name": "r²SCAN", "program": "our DFT code", "known_error": "These runs use our DFT code's usual PAW data, as the ground state did."}, "notes": ["The gradients are for atoms at rest. Vzz is the tensor's principal value of largest size. A coupling is the size of eQVzz/h, for the isotope's tabulated quadrupole moment Q (Stone, IAEA, INDC(NDS)-0833, 2021). A site's number counts its element's sites in the structure's order.", "Spin–orbit coupling is left out, which can move the gradients at and beside W and Pt. In our tests it moved some heavy elements' by next to nothing, and Bi's in Bi₂Se₃ by over half.", "The gradients are those of the magnetic state, whose order, uneven filling of the orbitals or slight distortion can give a site a gradient or an asymmetry that the structure's symmetry forbids. Where it makes a site's atoms differ, the largest is given. An NQR line leaves out the hyperfine field of that order, which would split it."], "caution": "Some of these results are doubtful; see the notes after them.", "structure": {"cell": {"a": 4.496, "b": 5.734, "c": 8.937, "alpha": 75.3, "beta": 80.29, "gamma": 82.85}, "sites": [["W", "2i", 0.0022, 0.4901, 0.2443], ["Ni", "2i", 0.1104, 0.2687, 0.5218], ["Ni", "2i", 0.1151, 0.2851, 0.0267], ["Ni", "2i", 0.2298, 0.0632, 0.3056], ["Ni", "2i", 0.3242, 0.8402, 0.5813], ["Ni", "2i", 0.3356, 0.8298, 0.0803], ["Ni", "2i", 0.4465, 0.6073, 0.8686], ["Pt", "2i", 0.2108, 0.0454, 0.8091], ["Pt", "2i", 0.4373, 0.6076, 0.3579]], "relaxed_in": "r²SCAN", "starting_structure": "a calculated one from the Alexandria database"}, "values": {"sites": {"W": {"Vzz_1e21_V_per_m2": -6.84, "asymmetry": 0.64}, "Ni1": {"Vzz_1e21_V_per_m2": 2.26, "asymmetry": 0.97, "isotope": "61Ni", "quadrupole_coupling_size_MHz": 8.84, "highest_NQR_line_MHz": 5.07}, "Ni2": {"Vzz_1e21_V_per_m2": 2.79, "asymmetry": 0.75, "isotope": "61Ni", "quadrupole_coupling_size_MHz": 10.9, "highest_NQR_line_MHz": 5.96}, "Ni3": {"Vzz_1e21_V_per_m2": 1.69, "asymmetry": 0.94, "isotope": "61Ni", "quadrupole_coupling_size_MHz": 6.61, "highest_NQR_line_MHz": 3.76}, "Ni4": {"Vzz_1e21_V_per_m2": 1.78, "asymmetry": 0.95, "isotope": "61Ni", "quadrupole_coupling_size_MHz": 6.96, "highest_NQR_line_MHz": 3.97}, "Ni5": {"Vzz_1e21_V_per_m2": -1.44, "asymmetry": 0.84, "isotope": "61Ni", "quadrupole_coupling_size_MHz": 5.66, "highest_NQR_line_MHz": 3.14}, "Ni6": {"Vzz_1e21_V_per_m2": -2.14, "asymmetry": 0.31, "isotope": "61Ni", "quadrupole_coupling_size_MHz": 8.4, "highest_NQR_line_MHz": 4.26}, "Pt1": {"Vzz_1e21_V_per_m2": 3.34, "asymmetry": 0.34, "Vzz_axis": "at 76° to its shortest bond (to Ni)"}, "Pt2": {"Vzz_1e21_V_per_m2": 7.59, "asymmetry": 0.53, "Vzz_axis": "at 58° to its shortest bond (to Ni)"}}}, "ground_state": {"method": "r²SCAN", "program": "our DFT code", "energy_above_hull_meV_per_atom": 58, "magnetic_order": "ferromagnetic", "kind_of_order_is_decided_in_this_method": false}, "notes_on_the_results": {"notes": ["By Löwdin's projections in our DFT code, Pt1's d orbitals hold 9.00 electrons, and dxy + dx²−y² − (dxz + dyz)/2 − dz² is +0.05, with z along the axis of Vzz; Pt2's d orbitals hold 8.92 electrons, and dxy + dx²−y² − (dxz + dyz)/2 − dz² is +0.10, with z along the axis of Vzz. These counts move charge from anions to cations, so they compare only between sites with like neighbours, and to about 0.03 electron. A positive imbalance makes Vzz more positive, but uneven p orbitals, which aren't counted, often outweigh it.", "The gradient at Pt1 and Pt2 is what is left of large parts that cancel.", "The gradient at Ni1, Ni2, Ni3, Ni4, Ni5 and Ni6 is less sure than the known error says. In our repeats of gradients over 0.3 × 10²¹ V/m² that passed our other checks, our DFT code's and VASP's sizes differed by over a quarter at 17 of 48 sites of Ni, against 4% of the sites of most other elements.", "At W, Ni1, Ni2, Ni3, Ni4, Ni5 and Ni6, a coarser mesh of k-points may change the gradient by up to a quarter, or by 0.04 × 10²¹ V/m² where it is small.", "We haven't compared a gradient at W, Pt1 and Pt2 with measurement, so the known error doesn't cover it.", "Where the asymmetry is near 1, Vzz's sign and axis say little.", "The remaining notes are on the crystal's structure and ground state.", "The magnetic order is undecided, since the lowest states are too close to rank with confidence. DFT often gives a metal weak moments that the real one lacks, so this one's may not be real."]}, "run_times": {"this_property": ["Our DFT code, r²SCAN single point with electric field gradients (18 atoms, 924 k-points, spin-polarised): 5.2 min on 60 vCPUs (Intel Xeon).", "Our DFT code, r²SCAN single point with electric field gradients on a coarser k-mesh as a check (18 atoms, 440 k-points, spin-polarised): 5.1 min on 16 vCPUs (Intel Xeon).", "Our DFT code, r²SCAN single point (18 atoms, 440 k-points, spin-polarised): 5.3 min on 16 vCPUs (AMD EPYC).", "Together these used 8.0 vCPU-hours."]}}